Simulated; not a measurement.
{"formula": "Ba2Al2S5", "space_group": "C2/c", "property": "relaxed structure and formation energy", "method": {"name": "r²SCAN+rVV10", "program": "dft", "known_error": "On compounds with a large volume per atom in our tests, it missed measured formation enthalpies by 0.06 eV per atom and volumes by 1.7% on average. Its competing phases and elements may have used one too. Put on one zero, their energies agreed within 0.13 meV per atom in nine of ten, but about one magnetic run in fifty ended in another state."}, "notes": ["A learned potential took the relaxation's first steps, and DFT finished it. No distortion of lower symmetry was looked for, except any that an order of spins or orbitals brings, so the crystal may be unstable against one.", "The hull is built from a list of measured and predicted phases of these elements, in the same method. Most of those were relaxed by a learned potential and then loosely by DFT, which in a few left the potential's cell as it was.", "A label such as Ba1 counts that element's sites, in the structure's order.", "The formation energy is relative to bcc Ba, fcc Al and orthorhombic S₈.", "Our list of phases has no other structure of this formula, so none was compared.", "The gap in r²SCAN+rVV10 is typically 20 to 30% too narrow, by our tests."], "structure": {"cell": {"a": 15.099, "b": 14.774, "c": 8.605, "beta": 106.38}, "sites": [["Ba", "8f", 0.1429, 0.0748, 0.1146], ["Ba", "8f", 0.1512, 0.3659, 0.3857], ["Al", "8f", 0.0725, 0.1988, 0.6222], ["Al", "8f", 0.1069, 0.3775, 0.9125], ["S", "4e", 0, 0.5307, 0.25], ["S", "4e", 0, 0.8989, 0.25], ["S", "8f", 0.0408, 0.2803, 0.0496], ["S", "8f", 0.1315, 0.1233, 0.4579], ["S", "8f", 0.1811, 0.2916, 0.768], ["S", "8f", 0.2135, 0.4559, 0.0902]], "relaxed_in": "r²SCAN+rVV10", "before_relaxation": {"source": "a guess, made by putting other elements into another crystal's structure, and relaxing or resizing it with learned potentials", "space_group": "C2/c", "cell": {"a": 15.419, "b": 14.817, "c": 8.6, "beta": 105.98}, "sites": [["Ba", "8f", 0.1489, 0.0781, 0.1096], ["Ba", "8f", 0.149, 0.3665, 0.3875], ["Al", "8f", 0.0721, 0.1963, 0.6195], ["Al", "8f", 0.1035, 0.3757, 0.9128], ["S", "4e", 0, 0.5323, 0.25], ["S", "4e", 0, 0.8994, 0.25], ["S", "8f", 0.0389, 0.2784, 0.0518], ["S", "8f", 0.1364, 0.1223, 0.4604], ["S", "8f", 0.1766, 0.2898, 0.7688], ["S", "8f", 0.208, 0.4544, 0.0895]]}}, "values": {"formation_energy_eV_per_atom": -1.918, "energy_above_hull_meV_per_atom": 0, "cohesive_energy_eV_per_atom": 4.95, "band_gap_eV": 3.63, "gap_is_direct": false, "least_direct_gap_eV": 3.78, "density_g_per_cm3": 3.53, "volume_Å3_per_atom": 25.58, "magnetic_order": "none", "dimensions_of_bonding": 3, "is_polar": false, "nearest_neighbours_Å": {"Al–S": 2.18, "Ba–S": 3.09}, "neighbours": {"Ba1": "8 S at 3.09 to 3.77 Å [1 more S at 4.08 Å]", "Ba2": "9 S at 3.16 to 3.93 Å and 3 Al (1 at 3.61, 1 at 3.87 and 1 at 3.94 Å) [1 more S at 4.63 Å]", "Al1 and Al2": "4 S at 2.18 to 2.28 Å [AlS₄ tetrahedron, angles 103 to 120°]", "S1": "2 Al at 2.26 Å (106° apart) and 2 Ba at 3.32 Å", "S2": "2 Al at 2.27 Å (101° apart) and 4 Ba (2 at 3.29 and 2 at 3.77 Å)", "S3": "2 Al at 2.26 and 2.27 Å (111° apart) and 3 Ba (1 at 3.17, 1 at 3.35 and 1 at 3.38 Å)", "S4": "1 Al at 2.18 Å and 4 Ba (3 at 3.09 to 3.21 and 1 at 3.66 Å)", "S5": "2 Al at 2.23 and 2.28 Å (105° apart) and 3 Ba (1 at 3.24, 1 at 3.38 and 1 at 3.93 Å)", "S6": "1 Al at 2.21 Å and 4 Ba at 3.16 to 3.34 Å"}, "shortest_distances_of_other_pairs_Å": {"Al–Al": 3.51}, "lowest_mixture_of_other_formulas": [{"formula": "Ba3Al2S6", "space_group": "C2/c", "share_of_atoms": 0.611, "formation_energy_eV_per_atom": -2.022, "structure_is_by_analogy": true}, {"formula": "BaAl2S4", "space_group": "Fddd", "share_of_atoms": 0.389, "formation_energy_eV_per_atom": -1.737, "structure_is_from": "OQMD"}], "energy_above_that_mixture_meV_per_atom": -7}, "notes_on_the_results": {"notes": ["Through its 8 S, Ba1 shares faces with 5 Ba, edges with 1 Ba and 3 Al, and corners with 5 Ba and 6 Al. Through its 9 S, Ba2 shares faces with 5 Ba and 1 Al, edges with 3 Al, and corners with 5 Ba and 5 Al. Through its 4 S, Al1 shares a face with 1 Ba, edges with 3 Ba, and corners with 5 Ba and 3 Al (Al–S–Al 101 to 111°). Through its 4 S, Al2 shares edges with 3 Ba, and corners with 6 Ba and 3 Al (Al–S–Al 105 to 111°).", "The relaxed crystal is itself among the listed phases, one built by analogy with a form of Ba₂Ga₂S₅.", "No moments survive from a start with parallel spins.", "The band gap is indirect, from a point near k = (0, 0, 0.41) to the zone-boundary point k = (0, 1, 0). The least direct gap lies at Γ. Here k is in the reciprocal axes of the conventional cell."]}, "run_times": {"relaxation_and_ground_state": ["The learned potential PET-MAD, first guess at the structure, which DFT may not use (36 atoms): 7 s on 4 vCPUs (Intel Xeon).", "r²SCAN+rVV10 single point, 2 runs (36 atoms): 15 s (12 k-points, spin-polarised) and 21 s (48 k-points) on 16 vCPUs (AMD EPYC).", "r²SCAN+rVV10 relaxation (36 atoms, 12 k-points, 6 steps): 25 s on 16 vCPUs (AMD EPYC).", "r²SCAN+rVV10 single point with band energies, 3 runs (36 atoms, 12 k-points): from 17 s (bands at 15 k-points) to 36 s (bands at 49 k-points) on 16 vCPUs (AMD EPYC), summing to 72 s.", "Together these used 36 vCPU-minutes."]}}